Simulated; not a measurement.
{"formula": "CsMnBr3", "space_group": "P6_3/mmc", "property": "relaxed structure and ground state", "method": {"name": "B3LYP", "program": "dft", "in_general": "The crystal is relaxed with density functional theory in a plane-wave PAW code, using B3LYP, a hybrid functional that was fitted to molecules, with a fifth of exact exchange, with spin. DFT starts from a learned potential's guess (PET-MAD or PET-OMat) where that lies near the starting structure, and from the starting structure too where the guess goes far. A few collinear magnetic orders are tried wherever a moment survives, and the relaxation keeps the starting symmetry unless such an order lowers it. All this is at 0 K, for perfectly ordered crystals, without zero-point energy, spin–orbit coupling, a Hubbard U or long-range dispersion forces. Here r²SCAN relaxes each crystal first and searches its magnetic orders. B3LYP then relaxes it again on a coarser k-mesh, and its energy is corrected to the usual mesh by the change that r²SCAN shows between the two. In HSE06, where we tested it, that leaves an error of about 2 meV per atom in an insulator, and up to 20 in a metal. Where both functionals give a crystal no moments and a gap of over 0.15 eV, and r²SCAN shows that the coarser mesh displaces its structure, that is corrected in the same way."}, "structure": {"cell": {"a": 7.993, "c": 6.707}, "sites": [["Cs", "2c", "1/3", "2/3", 0.25], ["Mn", "2a", 0, 0, 0], ["Br", "6h", 0.8441, 0.6882, 0.25]], "relaxed_in": "B3LYP", "starting_structure": "a measured one from the Crystallography Open Database", "before_relaxation": {"space_group": "P6_3/mmc", "cell": {"a": 7.618, "c": 6.519}, "sites": [["Cs", "2c", "1/3", "2/3", 0.25], ["Mn", "2a", 0, 0, 0], ["Br", "6h", 0.847, 0.694, 0.25]]}}, "values": {"volume_Å3_per_atom": 37.11, "density_g_per_cm3": 3.83, "formation_energy_eV_per_atom": -1.65, "band_gap_eV": 4.93, "least_direct_gap_eV": 4.93, "magnetic_order": "antiferromagnetic", "net_spin_moment_μB_per_formula_unit": 0.0, "largest_atomic_spin_moment_μB": 4.54}, "measured": ["Measured at an unlisted temperature: a = 7.618 Å and c = 6.519 Å (Seifert and Dau, Zeitschrift für anorganische und allgemeine Chemie 391, 302, 1972; COD 1532232). The relaxed volume is 13.3% larger. In the measured cell, the relaxed fractional coordinates put every atom within 0.04 Å of its measured place."], "notes_on_the_results": {"notes": ["Relaxed CsMnBr₃: space group P6_3/mmc, 10 atoms in the primitive cell, 37.11 Å³ per atom, 3.83 g/cm³", "Neighbours: Cs has 12 Br (6 at 4.00 and 6 at 4.16 Å) [CsBr₁₂ anticuboctahedron]. Mn has 6 Br at 2.73 Å [MnBr₆ octahedron, angles 86 to 94°]. Br has 2 Mn at 2.73 Å (76° apart) and 4 Cs (2 at 4.00 and 2 at 4.16 Å). The shortest Mn–Mn distance is 3.35 Å.", "Formation energy: −1.650 eV per atom, from bcc Cs (space group Im-3m), antiferromagnetic δ-Mn (space group Im-3m, not its usual form) and solid Br₂ (space group Cmce).", "Magnetism: antiferromagnetic, with no net moment. Spins are opposed in all of the Mn–Mn pairs at 3.35 Å. The spins form alternating (102) layers, 3.0 Å apart. The moments within atomic spheres, whose radii are about 0.4 of each atom's shortest bond and so grow with it, are Mn ±4.54 μB. r²SCAN searched the magnetic orders from six collinear starts, and its best with opposed spins was then relaxed in B3LYP, as were parallel spins. In B3LYP it lies 20 meV per Mn below them. In r²SCAN itself, the best order with opposed spins lies 32 meV per Mn below parallel spins.", "r²SCAN had relaxed the crystal to 33.13 Å³ per atom.", "Band gap (B3LYP): 4.93 eV, direct. That is in the zone of the magnetic cell, which is twice as large as the crystal's primitive cell and folds its bands. On this structure r²SCAN's gap is 3.49 eV, and direct."]}, "run_times": {"this_calculation": ["r²SCAN single point, 13 runs (spin-polarised): from 7 s (10 atoms, 3×3×3 k-mesh, light settings) to 24 s (10 atoms, 150 k-points) on 4 vCPUs, summing to 2.7 min.", "r²SCAN single point, 3 runs (20 atoms, spin-polarised): from 12 s (32 k-points, light settings) to 17 s (72 k-points) on 16 vCPUs, summing to 42 s.", "r²SCAN relaxation (10 atoms, 36 k-points, spin-polarised, 6 steps): 16 s on 4 vCPUs (AMD EPYC).", "r²SCAN relaxation (20 atoms, 18 k-points, spin-polarised, 5 steps): 8 s on 16 vCPUs (AMD EPYC).", "B3LYP single point, 2 runs (spin-polarised): 11 s (10 atoms, 12 k-points) and 23 s (20 atoms, 6 k-points) on 16 vCPUs (AMD EPYC).", "PBEsol+U single point, 2 runs (spin-polarised): 5 s (10 atoms, 12 k-points) and 7 s (20 atoms, 4 k-points) on 4 vCPUs (AMD EPYC).", "B3LYP single point, 2 runs (spin-polarised): 36 s (10 atoms, 12 k-points) and 2.7 min (20 atoms, 6 k-points) on 16 vCPUs (Intel Xeon).", "B3LYP relaxation, 2 runs (spin-polarised, 5 steps): 31 s (10 atoms, 12 k-points) and 74 s (20 atoms, 6 k-points) on 16 vCPUs.", "r²SCAN single point with band energies, 2 runs (20 atoms, 48 k-points, spin-polarised): 27 s (bands at 31 k-points) and 45 s (bands at 73 k-points) on 16 vCPUs (Intel Xeon).", "B3LYP single point with band energies (20 atoms, 8 k-points, bands at 1 k-point, spin-polarised): 38 s on 32 vCPUs (AMD EPYC).", "Together these used 2.6 vCPU-hours."]}}